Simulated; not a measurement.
{"formula": "Zr7S12", "space_group": "P-1", "property": "surface energy and work function", "of": {"face": "(0 1 1)", "terminations": ["2 S, with 2 Zr at 1.69 Å beneath it as cut", "2 S, with 2 S at 0.22 Å, 2 Zr at 0.32 Å, 2 S at 0.49 Å and 2 Zr at 1.61 Å beneath it as cut"]}, "method": {"name": "r²SCAN on a slab", "program": "dft", "known_error": "In our r²SCAN tests, work functions were 0.2 eV too low on average and up to 0.7 (37 faces of 16 crystals), and five elements' mean surface energies within 21% of measurement; compounds' are untested."}, "notes": ["The surface stress is rough: in our test on one face of a metal, it went from 0.8 to 1.9 N/m with the mesh and the thickness.", "The cut isn't flat, but goes round some atoms.", "The cut breaks 8.7 Zr–S (2.52 to 2.68 Å) bonds per nm², for the two new faces together.", "The slab's two sides differ, so its energy and stress are their means, and any pair of numbers is in the order of the terminations.", "The slab is bare and stoichiometric. A learned potential (PET-OMat) chose its cut and starting positions, from which r²SCAN relaxed it, with its middle held. A reconstruction may have been missed, and no other thickness was tried."], "values": {"mean_surface_energy_J_per_m2": 0.63, "work_function_eV": [5.13, 4.89], "mean_tensile_surface_stress_averaged_over_directions_N_per_m": 0.6, "outer_atoms_move_out_from_slab_middle_A": [{"S": -0.04}, {"S": 0.07}]}, "structure": {"cell": {"a": 7.314, "b": 9.64, "c": 12.302, "alpha": 80.42, "beta": 89.78, "gamma": 79.12}, "sites": [["Zr", "1a", 0, 0, 0], ["Zr", "1d", 0.5, 0, 0], ["Zr", "2i", 0.0787, 0.6673, 0.4964], ["Zr", "2i", 0.1688, 0.3264, 0.9979], ["Zr", "2i", 0.2527, 1.0034, 0.5008], ["Zr", "2i", 0.3184, 0.7253, 0.7342], ["Zr", "2i", 0.3344, 0.6669, 0.0116], ["Zr", "2i", 0.4185, 0.3392, 0.4985], ["S", "2i", 0.0301, 0.8635, 0.6264], ["S", "2i", 0.0578, 0.7524, 0.1242], ["S", "2i", 0.1109, 0.5846, 0.8796], ["S", "2i", 0.1311, 0.4704, 0.3781], ["S", "2i", 0.2011, 0.1964, 0.6212], ["S", "2i", 0.2287, 0.0841, 0.1206], ["S", "2i", 0.273, 0.9118, 0.8759], ["S", "2i", 0.2995, 0.8029, 0.383], ["S", "2i", 0.3639, 0.5223, 0.6289], ["S", "2i", 0.4027, 0.4107, 0.1259], ["S", "2i", 0.4341, 0.2487, 0.875], ["S", "2i", 0.4621, 0.1372, 0.3726]], "relaxed_in": "r²SCAN", "starting_structure": "a guess, made by putting other elements into another crystal's structure, and relaxing or resizing it with learned potentials", "slab": {"atoms": 76, "thickness_A": 16.2, "surface_cell": {"a": 7.31, "b": 14.31, "gamma": 82.9}}}, "ground_state": {"method": "r²SCAN", "program": "dft", "energy_above_hull_meV_per_atom": 10, "magnetic_order": "none"}, "run_times": {"this_property": ["The learned potential PET-OMat, first guess at the structure, which DFT may not use (38 atoms): 12 s on 4 vCPUs (AMD EPYC).", "The learned potential PET-OMat, screening and relaxations of candidate slabs, 4 runs: from 68 s (at most 112 atoms, 1 face) to 6.5 min (at most 200 atoms, 3 faces) on 16 vCPUs (AMD EPYC), summing to 14 min.", "r²SCAN relaxation in a fixed cell, 4 runs (cell with vacuum): from 53 s (38 atoms, 20 k-points, 7 steps) to 2.6 min (76 atoms, 15 k-points, 7 steps) on 16 vCPUs (AMD EPYC), summing to 7.3 min.", "r²SCAN single point, 8 runs: from 59 s (38 atoms, 48 k-points, cell with vacuum) to 3.0 min (76 atoms, 144 k-points) on 16 vCPUs (AMD EPYC), summing to 15 min.", "Together these used 9.9 vCPU-hours.", "These runs were for 4 cuts of its faces together."]}}